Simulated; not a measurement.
{"formula": "Pd6Pt5Sn", "space_group": "Cmmm", "property": "Mössbauer parameters", "of": {"nucleus": "119Sn"}, "method": {"name": "r²SCAN", "program": "dft", "known_error": "In our tests its isomer shifts missed 27 measured ones by 0.12 mm/s on average, and its splittings were typically a quarter off, and too large for tin(II)."}, "notes": ["The parameters are for atoms at rest. Velocities are for the γ ray of 23.87 keV. The splitting has the sign of eQVzz, for the excited level's tabulated quadrupole moment Q of −132 mb (Stone, IAEA, INDC(NDS)-0833, 2021).", "The isomer shift is against CaSnO₃ or SnO₂, from the density at the nucleus by a straight line that is fitted to the measured shifts of 27 sites. How well it ranks similar crystals hasn't been tested.", "Spin–orbit coupling is left out, which can move the gradients at and beside Pt and Sn. In our tests it moved some heavy elements' by next to nothing, and Bi's in Bi₂Se₃ by over half."], "structure": {"cell": {"a": 3.955, "b": 11.874, "c": 7.857}, "sites": [["Pd", "4k", 0, 0, 0.2511], ["Pd", "8n", 0, 0.3326, 0.2488], ["Pt", "2b", 0.5, 0, 0], ["Pt", "4i", 0, 0.1651, 0], ["Pt", "4j", 0, 0.1672, 0.5], ["Sn", "2c", 0.5, 0, 0.5]], "relaxed_in": "r²SCAN", "starting_structure": "a calculated one from the Alexandria database"}, "values": {"sites": {"Sn": {"isomer_shift_mm_per_s": 1.27, "quadrupole_splitting_mm_per_s": -0.03}}}, "ground_state": {"method": "r²SCAN", "program": "dft", "energy_above_hull_meV_per_atom": 15, "magnetic_order": "none"}, "notes_on_the_results": {"notes": ["At Sn, a coarser mesh of k-points changes the quadrupole splitting by 0.01 mm/s.", "So its gradient, in 10²¹ V/m², isn't given as a value: Vzz = +0.31 along b and η = 0.84.", "By Löwdin's projections, Sn's valence shell holds 1.30 s and 2.61 p electrons, of which the p orbital along the axis of Vzz holds 0.88 electrons, and the two across it 0.87 each on average. These counts move charge from anions to cations, so they compare only between sites with like neighbours, and to about 0.03 electron. In our tests an imbalance of under 0.2 electron followed the gradient poorly. In a few test crystals an s electron was worth about +3.6 mm/s of shift, and a p electron −0.4."]}, "run_times": {"this_property": ["r²SCAN single point with electric field gradients, 2 runs (12 atoms): 12 s (540 k-points) and 15 s (1,024 k-points) on 16 vCPUs (AMD EPYC).", "r²SCAN single point (12 atoms, 540 k-points): 16 s on 16 vCPUs (AMD EPYC).", "Together these used 11 vCPU-minutes."]}}